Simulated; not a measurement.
{"formula": "C11H11F3N2O3S", "space_group": "P-1", "property": "Bader charges", "method": {"name": "r²SCAN+rVV10, with Bader's analysis of the density", "program": "our DFT code", "known_error": "In our tests on over 100 crystals, our DFT code's and VASP's mean charges of an element differed by 0.01 e in the median, and by about 0.3 e at most, in perchlorates, where our DFT code's match a calculation with all the electrons."}, "notes": ["Sites are numbered by element in the order of the structure's list, and are given only where an element's atoms differ by 0.05 e or more.", "A Bader charge is not an oxidation state: in a salt it's usually smaller, and in an alloy it also counts how the atoms share the space.", "Our own script averages the atoms' charges, and gives any maximum of the density on a bond between two like atoms of a non-metal or metalloid to those atoms.", "The remaining notes are on the crystal's structure and ground state.", "In a crystal of molecules, the gap in r²SCAN+rVV10 was typically 35 to 45% narrower than by G₀W₀ in our tests."], "structure": {"cell": {"a": 6.096, "b": 8.805, "c": 12.302, "alpha": 102.95, "beta": 101.46, "gamma": 95.91}, "sites": [["C", "2i", 0.0212, 0.3574, 0.3228], ["C", "2i", 0.0204, 0.7226, 0.4822], ["C", "2i", 0.1577, 0.8059, 0.965], ["C", "2i", 0.1606, 0.7924, 0.3179], ["C", "2i", 0.1953, 0.3368, 0.5058], ["C", "2i", 0.1926, 0.704, 0.6681], ["C", "2i", 0.2184, 0.3796, 0.4059], ["C", "2i", 0.2205, 0.9706, 0.3456], ["C", "2i", 0.2159, 0.7452, 0.5679], ["C", "2i", 0.2415, 0.3011, 0.6752], ["C", "2i", 0.3415, 0.2961, 0.7941], ["H", "2i", 0.0743, 0.0255, 0.3167], ["H", "2i", 0.0993, 0.7422, 0.2259], ["H", "2i", 0.2822, 0.0198, 0.4379], ["H", "2i", 0.271, 0.3741, 0.8562], ["H", "2i", 0.3078, 0.7384, 0.3465], ["H", "2i", 0.3089, 0.1771, 0.8063], ["H", "2i", 0.3393, 0.7144, 0.7369], ["H", "2i", 0.3525, 0.0032, 0.303], ["H", "2i", 0.3772, 0.4345, 0.3947], ["H", "2i", 0.3808, 0.7874, 0.5563], ["H", "2i", 0.5233, 0.3346, 0.8137], ["O", "2i", 0.0329, 0.4152, 0.2241], ["O", "2i", 0.1793, 0.4219, 0.0576], ["O", "2i", 0.26, 0.2086, 0.1567], ["N", "2i", 0.0148, 0.2573, 0.6272], ["N", "2i", 0.3554, 0.3489, 0.605], ["S", "2i", 0.1161, 0.3148, 0.1212], ["F", "2i", 0.1314, 0.8688, 0.0696], ["F", "2i", 0.2172, 0.9209, 0.9176], ["F", "2i", 0.3192, 0.7161, 0.972]], "relaxed_in": "r²SCAN+rVV10", "starting_structure": "a measured one from the Crystallography Open Database"}, "values": {"mean_charges_e": {"C": 0.41, "H": 0.06, "O": -1.31, "N": -1.3, "S": 3.34, "F": -0.67}, "charges_of_unlike_sites_e": {"C1": 0.31, "C2": 0.39, "C3": 1.9, "C4": 0.35, "C5": 0.46, "C6": 0.0, "C7": 0.02, "C8": -0.01, "C9": 0.01, "C10": 1.07, "C11": -0.01, "H1": 0.03, "H2": 0.04, "H3": 0.01, "H4": 0.07, "H5": 0.1, "H6": 0.04, "H7": 0.09, "H8": 0.03, "H9": 0.13, "H10": 0.08, "H11": 0.07, "O1": -1.25, "O2": -1.34, "O3": -1.34, "N1": -1.33, "N2": -1.26}, "mean_basin_volumes_Å3": {"C": 8.8, "H": 6.6, "O": 17.3, "N": 13.5, "S": 5.4, "F": 15.5}}, "ground_state": {"method": "r²SCAN+rVV10", "program": "our DFT code", "energy_above_hull_meV_per_atom": 301, "magnetic_order": "none"}, "notes_on_the_results": {"notes": ["The basins leave out 4% of the cell, where the density is under 0.001 electrons per bohr³.", "The remaining notes are on the crystal's structure and ground state.", "Its volume ends 6% smaller than in the measured structure from which it began. The calculation leaves out thermal and zero-point expansion."]}, "run_times": {"this_property": ["Our DFT code, r²SCAN+rVV10 single point with Bader charges (62 atoms, 72 k-points): 91 s on 16 vCPUs (Intel Xeon)."]}}